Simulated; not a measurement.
{"material": "amorphous SiO₂/largely crystalline HfO₂ with an oxide layer of 75% Na and 25% Ti", "family": "dipole layers between amorphous silica and largely crystalline hafnia", "design": {"dopant": "Ti", "codopant": "Na", "share": 75}, "added_cations_1e14_per_cm2": {"Na": 5.44, "Ti": 1.81}, "method": "Learned potentials made this structure. NEP89 quenched the two films, and PET-MAD relaxed them, and then, with every mass set to 25 u, melted the middle of the stack at 5000 K, held it at 3200 K for 4.5 ps, cooled it to 1400 K in 9 ps and then to 100 K, and relaxed it. r²SCAN at 500 eV (PAW, Γ point, dipole correction) then relaxed it for up to 12 steps, towards 0.12 eV/Å. Atoms tagged 0 stayed where the potentials put them, and those tagged 2 moved as one body. The undoped stacks' and crystalline oxides' values were calculated beforehand in the DFT code, with the same PAW files. A threshold shift is the vacuum step of a blank, which is the same stack with a layer of HfO₂, less this stack's.", "check_against_measurements": "This method missed its check: for six elements, differences between mean shifts were 0.32 V off, where 0.25 was allowed and predicting no change gives 0.44. That supports a large change's direction, and not its size. The other quantities are unchecked. No measured shift was compared for Na. Measured with Ti alone, in other stacks: about +0.25 V for 1 nm of its oxide (Maeng et al., Applied Physics Letters 96, 082905, 2010).", "limits": "There is no silicon channel, gate metal or fixed charge, and the layer was put at the interface by hand. The potentials have no explicit long-range electrostatics. PET-MAD's energies favour large dipoles more than r²SCAN's do, so it probably exaggerates differences between layers. The slab's free faces can set its gap. The melt's height is fixed by an assumed volume for each oxide, which the added thickness mostly repeats.", "note": "This is one small glass. Its step scatters from glass to glass by 0.6 to 1.2 V, depending on the layer, so only the mean of many is a prediction. A state's shares are as the DFT code divides it among the atoms, and another division would give other shares.", "zero_of_the_shifts": "The blank only adds HfO₂ to HfO₂, which should shift nothing, yet its vacuum step lies 0.26 ± 0.05 V from that of the stack with no layer, for an unknown cause. So the zero of these shifts is unsure by about that much, and those from the blank were mostly more negative than the measured ones.", "threshold_shift_of_all_cells_V": {"mean": -1.309, "standard_error": 0.075, "cells": 128, "mean_from_the_stack_with_no_layer": -1.045}, "r2SCAN": {"vacuum_step_hafnia_less_silica_eV": 0.18, "slab_gap_eV": 3.82, "highest_filled_state_shares": {"O": 0.93, "Si": 0.01, "Hf": 0.05, "Na": 0.0, "Ti": 0.0}, "lowest_empty_state_shares": {"O": 0.29, "Si": 0.03, "Hf": 0.05, "Na": 0.02, "Ti": 0.61}, "threshold_shift_V": -0.634, "largest_force_left_eV_per_angstrom": 0.119, "dopants": {"Na": {"effective_coordination_number": 3.67, "oxygen_bond_angstrom": 2.377, "share_of_its_oxygens_on_Si": 0.8, "share_of_its_oxygens_on_Hf": 0.45}, "Ti": {"effective_coordination_number": 3.72, "oxygen_bond_angstrom": 1.812, "share_of_its_oxygens_on_Si": 0.12, "share_of_its_oxygens_on_Hf": 0.88}}, "Si_O_Si_bridges": 42, "oxygens_on_one_Si": 12, "O_O_bonds": 0}, "structure_from_the_learned_potentials": {"cell_angstrom": [10.5, 10.5, 29.0], "elements": "O O Si Si Si O O O Si O O Si O O Si O Si O Si Si O O O O O Si O Si O O O O Si O Si Si O O Si O O O O Si O O O O O O Si O O Si O O O O O O Si O Si O Si Si O O O Si Si O O O O O O O Hf O O Hf O Hf O Hf Hf O Hf O Hf Hf O O Hf O O O Hf O O O O O O Hf O O Hf O O Hf O O Hf O Hf O Hf O Hf Hf Hf O Hf O Hf O O O Hf O O O O O O O O O Hf O O Hf O O O Na Na Na Ti O Na Ti O O O Na Na", "tags": "111000111001100110111010000111100000001000100111101011110011111010111000221111211121221112211211222122211221112111112111122122111212121122111112111111111111111", "positions_angstrom": [[4.503, 9.619, 11.076], [9.075, 0.124, 11.219], [1.085, 6.973, 11.218], [5.177, 0.056, 7.147], [10.236, 8.836, 7.532], [8.065, 0.122, 8.846], [1.982, 6.246, 14.226], [2.038, 10.495, 10.895], [6.676, 1.727, 14.146], [1.141, 4.42, 7.926], [4.697, 5.555, 5.966], [1.957, 4.93, 13.277], [7.85, 1.332, 13.092], [2.021, 5.082, 5.561], [1.091, 3.98, 6.36], [10.345, 7.81, 11.662], [2.586, 9.93, 14.879], [6.965, 6.523, 7.109], [8.843, 9.679, 9.928], [4.924, 5.223, 9.797], [1.093, 6.394, 9.639], [5.476, 10.496, 8.71], [8.125, 6.439, 9.572], [4.266, 1.364, 6.748], [8.49, 2.088, 7.117], [3.159, 6.142, 6.092], [2.283, 10.496, 5.776], [5.125, 0.383, 10.246], [2.523, 7.856, 11.476], [1.429, 2.509, 10.441], [5.581, 6.698, 10.09], [9.384, 10.019, 6.737], [2.674, 8.983, 6.29], [4.204, 9.258, 6.867], [2.622, 1.268, 6.76], [8.585, 3.684, 6.773], [8.774, 4.814, 7.954], [2.877, 6.382, 7.679], [2.344, 1.354, 9.935], [6.706, 0.15, 6.54], [2.934, 7.616, 5.408], [1.292, 8.655, 7.121], [2.135, 0.98, 15.114], [8.154, 0.487, 7.268], [1.854, 2.555, 6.181], [7.558, 8.727, 10.29], [3.329, 4.992, 9.693], [5.959, 0.373, 14.67], [5.443, 4.281, 11.058], [9.471, 7.399, 7.34], [5.038, 4.162, 12.677], [7.084, 4.106, 6.182], [7.238, 6.947, 12.121], [7.987, 1.364, 11.478], [6.458, 1.003, 10.914], [3.896, 9.491, 15.865], [10.009, 3.853, 5.927], [5.543, 4.683, 8.33], [3.084, 9.71, 13.286], [1.212, 5.471, 11.926], [7.094, 7.214, 10.553], [5.601, 5.46, 13.527], [2.979, 9.42, 11.674], [2.164, 1.002, 8.32], [6.965, 6.379, 13.61], [2.068, 5.464, 8.742], [8.487, 2.716, 10.862], [3.986, 1.55, 10.167], [5.64, 2.824, 13.385], [8.352, 6.4, 7.972], [6.032, 5.204, 6.856], [10.206, 9.215, 9.113], [9.394, 3.286, 21.948], [1.889, 10.147, 21.329], [4.723, 3.112, 19.268], [8.15, 5.381, 14.002], [0.204, 5.991, 17.857], [1.503, 8.768, 15.128], [3.331, 8.547, 21.777], [10.028, 2.488, 15.699], [7.565, 4.592, 19.875], [0.996, 6.858, 16.008], [9.973, 8.631, 23.592], [5.967, 3.728, 20.789], [1.919, 1.552, 23.254], [3.1, 1.51, 21.591], [8.903, 8.746, 17.883], [5.034, 5.656, 20.743], [8.674, 1.668, 17.092], [4.148, 3.329, 21.743], [8.706, 1.368, 21.743], [0.679, 0.008, 19.573], [1.982, 10.217, 18.09], [6.83, 4.703, 22.488], [6.04, 10.206, 20.638], [2.451, 5.02, 19.568], [9.785, 6.981, 21.706], [7.232, 7.694, 23.519], [5.956, 6.567, 22.567], [7.409, 9.169, 19.617], [9.9, 10.122, 21.452], [1.524, 3.503, 21.454], [2.0, 8.598, 23.407], [6.774, 1.846, 20.932], [9.693, 0.197, 18.029], [0.646, 6.873, 23.167], [1.743, 6.762, 21.469], [4.728, 0.115, 19.0], [8.909, 5.103, 18.37], [4.343, 2.638, 16.812], [1.912, 4.978, 23.477], [6.052, 9.192, 15.797], [10.07, 1.657, 20.204], [10.46, 5.115, 15.498], [0.728, 3.228, 19.531], [3.098, 8.112, 19.804], [8.739, 5.19, 21.708], [7.89, 6.914, 18.305], [3.449, 8.997, 17.964], [3.469, 4.437, 12.806], [1.28, 6.808, 19.352], [3.043, 5.123, 21.768], [0.531, 3.335, 23.148], [5.124, 5.608, 18.037], [8.402, 8.49, 22.114], [9.915, 1.37, 23.435], [6.092, 6.958, 19.206], [10.193, 5.057, 20.085], [5.458, 8.311, 17.663], [7.399, 10.284, 22.111], [3.534, 4.354, 17.885], [9.936, 5.161, 23.488], [9.494, 3.131, 18.248], [5.416, 8.338, 21.33], [7.42, 6.863, 21.085], [7.694, 9.884, 16.614], [3.961, 6.714, 22.829], [4.327, 10.471, 22.015], [8.036, 4.647, 16.625], [1.669, 3.06, 17.779], [1.573, 2.861, 15.74], [6.906, 1.82, 17.988], [7.467, 2.488, 15.339], [0.707, 10.22, 23.041], [2.733, 4.586, 16.104], [2.334, 7.298, 17.533], [6.524, 7.625, 14.592], [0.761, 1.734, 12.43], [6.791, 2.951, 9.483], [10.248, 4.0, 10.405], [9.01, 4.206, 15.205], [9.8, 7.936, 16.309], [9.983, 8.585, 13.722], [5.145, 1.762, 18.137], [2.104, 1.64, 19.887], [1.306, 3.547, 13.808], [0.05, 8.476, 19.241], [3.871, 7.232, 13.589], [5.907, 4.262, 15.946]]}, "structure_after_r2SCAN": {"cell_angstrom": [10.5, 10.5, 29.0], "elements": "O O Si Si Si O O O Si O O Si O O Si O Si O Si Si O O O O O Si O Si O O O O Si O Si Si O O Si O O O O Si O O O O O O Si O O Si O O O O O O Si O Si O Si Si O O O Si Si O O O O O O O Hf O O Hf O Hf O Hf Hf O Hf O Hf Hf O O Hf O O O Hf O O O O O O Hf O O Hf O O Hf O O Hf O Hf O Hf O Hf Hf Hf O Hf O Hf O O O Hf O O O O O O O O O Hf O O Hf O O O Na Na Na Ti O Na Ti O O O Na Na", "tags": "111000111001100110111010000111100000001000100111101011110011111010111000221111211121221112211211222122211221112111112111122122111212121122111112111111111111111", "positions_angstrom": [[4.436, 9.558, 10.987], [9.032, 0.092, 11.234], [0.973, 6.981, 11.114], [5.177, 0.056, 7.147], [10.236, 8.836, 7.532], [8.065, 0.122, 8.846], [1.837, 6.206, 14.05], [1.976, 10.463, 10.814], [6.468, 1.666, 14.047], [1.141, 4.42, 7.926], [4.697, 5.555, 5.966], [1.813, 4.887, 13.108], [7.713, 1.258, 13.076], [2.021, 5.082, 5.561], [1.091, 3.98, 6.36], [10.235, 7.842, 11.533], [2.395, 9.88, 14.7], [6.965, 6.523, 7.109], [8.836, 9.659, 9.926], [4.896, 5.237, 9.763], [1.047, 6.432, 9.535], [5.476, 10.496, 8.71], [8.079, 6.428, 9.563], [4.266, 1.364, 6.748], [8.49, 2.088, 7.117], [3.159, 6.142, 6.092], [2.283, 10.496, 5.776], [5.075, 0.354, 10.233], [2.426, 7.818, 11.358], [1.388, 2.498, 10.422], [5.516, 6.73, 9.998], [9.384, 10.019, 6.737], [2.674, 8.983, 6.29], [4.204, 9.258, 6.867], [2.622, 1.268, 6.76], [8.585, 3.684, 6.773], [8.774, 4.814, 7.954], [2.877, 6.382, 7.679], [2.312, 1.349, 9.928], [6.706, 0.15, 6.54], [2.934, 7.616, 5.408], [1.292, 8.655, 7.121], [1.927, 0.928, 14.848], [8.154, 0.487, 7.268], [1.854, 2.555, 6.181], [7.517, 8.732, 10.223], [3.304, 4.988, 9.69], [5.71, 0.323, 14.513], [5.413, 4.286, 11.002], [9.471, 7.399, 7.34], [4.892, 4.131, 12.58], [7.084, 4.106, 6.182], [7.082, 6.992, 12.056], [7.923, 1.319, 11.478], [6.406, 0.961, 10.9], [3.678, 9.44, 15.695], [10.009, 3.853, 5.927], [5.543, 4.683, 8.33], [3.002, 9.64, 13.162], [1.053, 5.46, 11.776], [7.021, 7.234, 10.488], [5.421, 5.436, 13.436], [2.905, 9.365, 11.564], [2.164, 1.002, 8.32], [6.801, 6.332, 13.5], [2.068, 5.464, 8.742], [8.432, 2.676, 10.882], [3.949, 1.532, 10.177], [5.474, 2.78, 13.265], [8.352, 6.4, 7.972], [6.032, 5.204, 6.856], [10.206, 9.215, 9.113], [9.176, 3.202, 21.686], [1.67, 10.062, 21.067], [4.497, 3.043, 19.011], [7.973, 5.285, 13.76], [-0.016, 5.927, 17.597], [1.286, 8.738, 14.897], [3.113, 8.462, 21.516], [9.831, 2.424, 15.466], [7.338, 4.518, 19.606], [0.775, 6.82, 15.78], [9.755, 8.546, 23.331], [5.755, 3.641, 20.543], [1.701, 1.467, 22.992], [2.882, 1.426, 21.329], [8.702, 8.668, 17.649], [4.818, 5.573, 20.484], [8.469, 1.604, 16.886], [3.93, 3.244, 21.482], [8.488, 1.283, 21.481], [0.456, -0.066, 19.321], [1.75, 10.13, 17.828], [6.612, 4.618, 22.226], [5.825, 10.129, 20.389], [2.24, 4.948, 19.309], [9.567, 6.896, 21.445], [7.014, 7.609, 23.257], [5.738, 6.482, 22.306], [7.206, 9.094, 19.379], [9.681, 10.037, 21.191], [1.306, 3.418, 21.192], [1.782, 8.514, 23.146], [6.541, 1.765, 20.684], [9.489, 0.117, 17.785], [0.427, 6.788, 22.906], [1.524, 6.678, 21.207], [4.49, 0.043, 18.757], [8.697, 5.049, 18.123], [4.149, 2.557, 16.553], [1.693, 4.893, 23.215], [5.842, 9.136, 15.644], [9.843, 1.58, 19.939], [10.298, 5.046, 15.239], [0.507, 3.156, 19.281], [2.875, 8.022, 19.557], [8.521, 5.106, 21.447], [7.677, 6.848, 18.054], [3.229, 8.933, 17.755], [3.322, 4.396, 12.624], [1.065, 6.729, 19.103], [2.824, 5.039, 21.507], [0.313, 3.25, 22.886], [4.931, 5.527, 17.77], [8.183, 8.405, 21.852], [9.697, 1.285, 23.174], [5.888, 6.869, 18.979], [9.98, 4.988, 19.828], [5.243, 8.243, 17.46], [7.18, 10.199, 21.85], [3.337, 4.286, 17.643], [9.717, 5.076, 23.227], [9.278, 3.075, 18.004], [5.198, 8.254, 21.069], [7.2, 6.782, 20.822], [7.484, 9.823, 16.405], [3.743, 6.629, 22.567], [4.109, 10.386, 21.754], [7.864, 4.638, 16.358], [1.463, 3.009, 17.535], [1.388, 2.809, 15.52], [6.705, 1.723, 17.81], [7.23, 2.425, 15.247], [0.489, 10.135, 22.78], [2.571, 4.493, 15.841], [2.117, 7.23, 17.287], [6.368, 7.56, 14.494], [0.678, 1.603, 12.366], [6.746, 2.949, 9.514], [10.197, 3.955, 10.4], [8.849, 4.131, 14.974], [9.57, 7.883, 16.041], [9.752, 8.657, 13.575], [4.934, 1.686, 17.888], [1.88, 1.561, 19.625], [1.142, 3.499, 13.588], [-0.164, 8.394, 18.996], [3.726, 7.216, 13.59], [5.735, 4.238, 15.78]]}, "run_times": ["melt and quench of 2 cells with the learned potential PET-MAD, 64 runs (159 atoms): 2,550 to 6,234 s each on 4 vCPUs (AMD EPYC, Intel Xeon).", "r²SCAN relaxation, 128 runs (159 atoms): 99 to 938 s each on 16 vCPUs (AMD EPYC, Intel Xeon).", "HSE06 single point, 4 runs (159 atoms): 542 to 815 s each on 16 vCPUs (AMD EPYC, Intel Xeon)."]}